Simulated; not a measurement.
{"formula": "CaMg2(SO4)3", "space_group": "P6_3/m", "property": "surface energy and band edges", "of": {"face": "(1 0 -1 1)", "terminations": ["O, with Ca at 0.47 Å, O at 0.60 Å and MgSO at 1.08 Å beneath it as cut", "O, with O at 0.60 Å and MgSO at 1.08 Å beneath it as cut"]}, "method": {"name": "r²SCAN on a slab", "program": "dft"}, "notes": ["The cut isn't flat, but goes round some atoms.", "The cut breaks 7.0 Mg–O (2.14 Å) and 5.8 Ca–O (2.40 Å) bonds per nm², for the two new faces together.", "The slab's two sides differ, so its energy and stress are their means, and any pair of numbers is in the order of the terminations.", "The slab is bare and stoichiometric. A learned potential (PET-OMat) chose its cut.", "The remaining notes are on the crystal's structure and ground state.", "The gap in r²SCAN is typically 20 to 30% too narrow, by our tests."], "caution": "Some of these results are doubtful; see the notes after them.", "values": {"mean_surface_energy_J_per_m2": null, "ionisation_energy_eV": null, "electron_affinity_eV": null}, "structure": {"cell": {"a": 8.323, "c": 7.381}, "sites": [["Ca", "2b", 0, 0, 0], ["Mg", "4f", "1/3", "2/3", 0.0484], ["S", "6h", 0.3624, 0.033, 0.25], ["O", "6h", 0.0441, 0.203, 0.25], ["O", "6h", 0.1254, 0.5235, 0.25], ["O", "12i", 0.1442, 0.7052, 0.5854]], "relaxed_in": "r²SCAN", "starting_structure": "a calculated one from the Materials Project", "slab": {"atoms": 144, "thickness_A": 20.6, "surface_cell": {"a": 8.32, "b": 11.12, "gamma": 68.0}}}, "ground_state": {"method": "r²SCAN", "program": "dft", "energy_above_hull_meV_per_atom": 6, "magnetic_order": "none"}, "notes_on_the_results": {"notes": ["As cut, the slab has an electric field inside, from a polar cut or from charge that passes between its sides, and it wasn't relaxed. Another termination of this face needn't have one. Such a field tilts a slab's levels, and makes its energy depend on its thickness. So its figures are unreliable, and none is given as a value."], "on_the_method": {"known_error": "None applies, since it gives no value."}}, "run_times": {"this_property": ["The learned potential PET-OMat, first guess at the structure, which DFT may not use (36 atoms): 12 s on 4 vCPUs (AMD EPYC).", "The learned potential PET-OMat, screening and relaxations of candidate slabs, 5 runs: from 5.0 min (at most 128 atoms, 1 face) to 19 min (at most 200 atoms, 8 faces) on 16 vCPUs (AMD EPYC), summing to 51 min.", "r²SCAN relaxation in a fixed cell, 8 runs (cell with vacuum): from 35 s (72 atoms, 6 k-points, 8 steps) to 3.5 min (180 atoms, 6 k-points, 6 steps) on 16 vCPUs (AMD EPYC), summing to 13 min.", "r²SCAN single point, 12 runs: from 18 s (72 atoms, 9 k-points, cell with vacuum) to 7.6 min (144 atoms, 35 k-points, cell with vacuum) on 16 vCPUs (AMD EPYC), summing to 21 min.", "r²SCAN single point, 4 runs (36 atoms): from 16 s (36 k-points) to 40 s (48 k-points) on 4 vCPUs (AMD EPYC), summing to 1.8 min.", "r²SCAN single point with band energies, 4 runs (cell with vacuum): from 75 s (108 atoms, 9 k-points, bands at 16 k-points) to 7.1 min (216 atoms, 6 k-points, bands at 17 k-points) on 16 vCPUs (AMD EPYC), summing to 18 min.", "r²SCAN single point with band energies (36 atoms, 3×3×3 k-mesh, bands at 1 k-point): 17 s on 4 vCPUs (AMD EPYC).", "HSE06 single point with band energies (36 atoms, 3×3×3 k-mesh, bands at 1 k-point): 39 s on 16 vCPUs (AMD EPYC).", "HSE06 single point (108 atoms, 2 k-points, cell with vacuum): 94 s on 16 vCPUs (AMD EPYC).", "Together these used 28 vCPU-hours.", "These runs were for 5 cuts of its faces together."]}}